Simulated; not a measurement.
{"formula": "Ho5Mg24", "space_group": "I-43m", "property": "Bader charges", "method": {"name": "r²SCAN, with Bader's analysis of the density", "program": "our DFT code", "known_error": "In our tests on ten compounds of lanthanides with 4f in the core, our DFT code's charge on the lanthanide was 0.03 to 0.08 e higher than VASP's, and no other element's differed by more."}, "notes": ["Sites are numbered by element in the order of the structure's list, and are given only where an element's atoms differ by 0.05 e or more.", "A Bader charge is not an oxidation state: in a salt it's usually smaller, and in an alloy it also counts how the atoms share the space.", "Our own script averages the atoms' charges, and gives any maximum of the density on a bond between two like atoms of a non-metal or metalloid to those atoms.", "Electrons between the atoms, as in an electride, count as an atom's unless the density has a maximum there.", "The remaining notes are on the crystal's structure and ground state.", "Ho is calculated as trivalent, with its 4f electrons held in the core, so their moment and levels are left out. Its PAW file is pslibrary's, regenerated with an added f projector that was set by agreement with VASP."], "caution": "Some of these results are doubtful; see the notes after them.", "values": {"mean_charges_e": {"Ho": 0.84, "Mg": null}, "charges_of_unlike_sites_e": {"Ho1": 1.0, "Ho2": 0.8}, "mean_basin_volumes_Å3": {"Ho": 25.3, "Mg": 20.6}, "electrons_outside_the_atoms_per_formula_unit": null}, "structure": {"cell": {"a": 11.207}, "sites": [["Ho", "2a", 0, 0, 0], ["Ho", "8c", 0.1867, 0.1867, 0.1867], ["Mg", "24g", 0.0901, 0.0901, 0.7188], ["Mg", "24g", 0.1436, 0.1436, 0.4674]], "relaxed_in": "r²SCAN", "starting_structure": "a calculated one from the Materials Project"}, "ground_state": {"method": "r²SCAN", "program": "our DFT code", "energy_above_hull_meV_per_atom": 4, "magnetic_order_without_4f_moments": "none"}, "notes_on_the_results": {"notes": ["The density has maxima away from the nuclei, whose 8.36 electrons per formula unit belong to no atom.", "Some are so faint that a small change of the density could remove them. Mg has +0.17 e with them and about −0.18 without, so its charge is not settled.", "The basins leave out 12% of the cell, where the density is under 0.001 electrons per bohr³ or belongs to no atom."]}, "run_times": {"this_property": ["Our DFT code, r²SCAN single point with Bader charges (29 atoms, 5×5×5 k-mesh): 82 s on 16 vCPUs (Intel Xeon)."]}}